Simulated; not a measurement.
{"formula": "Rb3Ti3O(PO4)3(P2O7)", "space_group": "Pca2_1", "property": "relaxed structure and ground state", "method": {"name": "optB86b-vdW", "program": "VASP 6.6.1", "in_general": "The crystal is relaxed with density functional theory in VASP, a plane-wave PAW code, using optB86b-vdW, a nonlocal van der Waals functional, with spin. DFT starts from a learned potential's guess (PET-MAD or PET-OMat) where that lies near the starting structure, and from the starting structure too where the guess goes far. A few collinear magnetic orders are tried wherever a moment survives, and the relaxation keeps the starting symmetry unless such an order lowers it. All this is at 0 K, for perfectly ordered crystals, without zero-point energy, spin–orbit coupling or a Hubbard U. VASP gives the energies, forces and stresses, and our own optimiser moves the atoms and the cell, with the stress corrected for the finite cutoff."}, "structure": {"cell": {"a": 18.336, "b": 6.334, "c": 14.845}, "sites": [["Rb", "4a", 0.1476, 0.1356, 0], ["Rb", "4a", 0.1543, 0.1293, 0.5531], ["Rb", "4a", 0.176, 0.1521, 0.2783], ["Ti", "4a", 0.044, 0.7434, 0.1508], ["Ti", "4a", 0.0526, 0.7435, 0.3881], ["Ti", "4a", 0.1482, 0.753, 0.7816], ["P", "4a", 0.0043, 0.246, 0.4182], ["P", "4a", 0.0114, 0.755, 0.6225], ["P", "4a", 0.103, 0.2558, 0.7771], ["P", "4a", 0.2221, 0.6395, 0.1293], ["P", "4a", 0.2277, 0.6426, 0.4381], ["O", "4a", 0.015, 0.7571, 0.0183], ["O", "4a", 0.0296, 0.7574, 0.5217], ["O", "4a", 0.0354, 0.44, 0.1467], ["O", "4a", 0.0385, 0.0554, 0.1471], ["O", "4a", 0.0517, 0.4401, 0.3947], ["O", "4a", 0.0529, 0.0546, 0.3939], ["O", "4a", 0.0533, 0.2549, 0.861], ["O", "4a", 0.0604, 0.2521, 0.6879], ["O", "4a", 0.0654, 0.7587, 0.8597], ["O", "4a", 0.071, 0.7481, 0.2675], ["O", "4a", 0.0841, 0.7628, 0.6763], ["O", "4a", 0.1472, 0.7462, 0.1128], ["O", "4a", 0.1524, 0.4537, 0.7795], ["O", "4a", 0.1557, 0.065, 0.7811], ["O", "4a", 0.1572, 0.7568, 0.4095], ["O", "4a", 0.2081, 0.76, 0.8928], ["O", "4a", 0.2212, 0.4031, 0.1329], ["O", "4a", 0.2286, 0.4067, 0.4314], ["O", "4a", 0.2304, 0.7205, 0.5431], ["O", "4a", 0.2388, 0.7563, 0.7073]], "relaxed_in": "optB86b-vdW", "starting_structure": "a measured one from the Crystallography Open Database", "before_relaxation": {"space_group": "Pca2_1", "cell": {"a": 18.281, "b": 6.293, "c": 14.773}, "sites": [["Rb", "4a", 0.1493, 0.1345, 0], ["Rb", "4a", 0.1544, 0.1315, 0.5541], ["Rb", "4a", 0.1751, 0.1556, 0.2783], ["Ti", "4a", 0.0444, 0.7429, 0.1531], ["Ti", "4a", 0.051, 0.7427, 0.3904], ["Ti", "4a", 0.1474, 0.7527, 0.7808], ["P", "4a", 0.0018, 0.246, 0.4208], ["P", "4a", 0.0098, 0.7555, 0.6241], ["P", "4a", 0.1029, 0.2556, 0.7772], ["P", "4a", 0.2228, 0.645, 0.1281], ["P", "4a", 0.2265, 0.6449, 0.4366], ["O", "4a", 0.0163, 0.7577, 0.0199], ["O", "4a", 0.0284, 0.7577, 0.5237], ["O", "4a", 0.0357, 0.4382, 0.1477], ["O", "4a", 0.0393, 0.0532, 0.1478], ["O", "4a", 0.0494, 0.4421, 0.396], ["O", "4a", 0.0506, 0.0568, 0.396], ["O", "4a", 0.054, 0.2557, 0.8624], ["O", "4a", 0.0594, 0.2524, 0.6902], ["O", "4a", 0.0672, 0.7606, 0.862], ["O", "4a", 0.071, 0.748, 0.269], ["O", "4a", 0.0819, 0.7624, 0.6776], ["O", "4a", 0.1481, 0.7482, 0.1167], ["O", "4a", 0.1518, 0.4552, 0.78], ["O", "4a", 0.1548, 0.0643, 0.7798], ["O", "4a", 0.1546, 0.7575, 0.4126], ["O", "4a", 0.2128, 0.7625, 0.887], ["O", "4a", 0.2221, 0.4075, 0.1323], ["O", "4a", 0.2277, 0.4116, 0.4312], ["O", "4a", 0.2347, 0.7253, 0.5399], ["O", "4a", 0.2357, 0.7586, 0.7039]]}}, "values": {"volume_Å3_per_atom": 13.91, "density_g_per_cm3": 3.37, "formation_energy_eV_per_atom": -2.664, "band_gap_eV": 2.7, "least_direct_gap_eV": 2.74, "magnetic_order": "none"}, "measured": ["The calculation began from the structure of COD 2010096 (Duhlev, Acta Crystallographica Section C, 1994, doi:10.1107/S010827019400079X)."], "notes_on_the_results": {"notes": ["Relaxed Rb₃Ti₃O(PO₄)₃(P₂O₇): space group Pca2_1, 124 atoms in the primitive cell, 13.91 Å³ per atom, 3.37 g/cm³", "Neighbours: Rb1 has 12 O at 2.80 to 3.56 Å [1 more O at 3.85 Å]. Rb2 has 10 O at 2.75 to 3.41 Å [2 more O at 3.60 to 3.64 Å]. Rb3 has 9 O at 2.81 to 3.39 Å [3 more O at 3.60 to 3.68 Å]. Ti1, Ti2 and Ti3 have 6 O at 1.80 to 2.04 Å [TiO₆ octahedron, uneven bonds, angles 85 to 94°]. P1, P2, P3, P4 and P5 have 4 O at 1.50 to 1.64 Å. O1, O2, O4 and O15 have 1 P at 1.53 to 1.55 Å, 1 Ti at 1.95 to 2.04 Å (P–O–Ti 144 to 177°) and 2 Rb at 3.00 to 3.43 Å. O3, O9 and O13 have 1 P at 1.55 Å and 1 Ti at 1.90 to 1.93 Å (P–O–Ti 142 to 176°). O5, O11, O16 and O20 have 1 P at 1.55 to 1.56 Å, 1 Ti at 1.92 to 1.99 Å (P–O–Ti 141 to 158°) and 1 Rb at 3.07 to 3.39 Å. O6 has 1 P at 1.55 Å, 1 Ti at 1.97 Å (P–O–Ti 142°) and 2 Rb at 2.90 and 3.04 Å. O7, O8 and O12 have 1 P at 1.54 to 1.55 Å, 1 Ti at 1.98 to 1.99 Å (P–O–Ti 137 to 143°) and 1 Rb at 2.75 to 2.98 Å. O10 has 2 Ti at 1.80 and 1.82 Å (153° apart) and 1 Rb at 3.21 Å. O14 has 1 P at 1.55 Å, 1 Ti at 1.98 Å (P–O–Ti 137°) and 3 Rb (1 at 3.13, 1 at 3.28 and 1 at 3.41 Å). O17 and O18 have 1 P at 1.50 Å and 3 Rb at 2.81 to 3.10 Å. O19 has 2 P at 1.63 and 1.64 Å (132° apart) and 1 Rb at 2.95 Å. The shortest Rb–P distance is 3.48 Å, Ti–Ti 3.53 Å, Rb–Rb 3.72 Å and Rb–Ti 3.80 Å.", "Formation energy: −2.664 eV per atom, from bcc Rb (space group Im-3m), ω-Ti (space group P6/mmm; optB86b-vdW puts this form 11 meV per atom lower than hcp Ti), black P (space group Cmce; measured enthalpies usually start from red P or else from white P, which lies higher) and O₂ molecules.", "Magnetism: no moments survive from a start with parallel spins.", "Band gap (optB86b-vdW): 2.70 eV, indirect, from Γ to a point near k = (0, 0.33, 0). The least direct gap is 2.74 eV, at Γ. Here k is in the reciprocal axes of the conventional cell."]}, "run_times": {"this_calculation": ["The learned potential PET-MAD, first guess at the structure, which DFT may not use (124 atoms): 45 s on 4 vCPUs (AMD EPYC).", "VASP, optB86b-vdW single point, 2 runs (124 atoms): 83 min (4 k-points, spin-polarised, light settings) and 7.1 h (12 k-points) on 32 vCPUs.", "The learned potential PET-OMat, finite-difference Hessian to precondition DFT's relaxation (124 atoms): 67 s on 4 vCPUs (AMD EPYC).", "VASP, optB86b-vdW relaxation (124 atoms, 4 k-points, 5 steps): 2.2 h on 32 vCPUs (AMD EPYC).", "VASP, optB86b-vdW single point with band energies (124 atoms, 6 k-points, bands at 36 k-points): 5.5 h on 32 vCPUs (AMD EPYC).", "Together these used 520 vCPU-hours."]}}